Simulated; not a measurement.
{"formula": "CuMgGe2O6", "space_group": "C2/c", "property": "shifts of the vibrations at Γ with pressure", "method": {"name": "harmonic modes at Γ, from force constants by displacements in r²SCAN, in cells with 2% less and more volume, with the shape and atoms relaxed, in the same magnetic order", "program": "The DFT code, with our own scripts for the modes and their slopes", "known_error": "We haven't tested a magnet's slopes against measurement, but in 14 insulators without moments, half of 62 measured slopes, all under 10 cm⁻¹ per GPa, were met within 0.4."}, "notes": ["A Grüneisen parameter is −d ln ν/d ln V, and a slope is that times the frequency over the bulk modulus, both at zero pressure and 0 K.", "In our tests, two codes' Grüneisen parameters differed by up to 0.15 for lines above 170 cm⁻¹, and mostly by up to 0.4 for those from 90 to 150, and none under 90 was compared. For a line near 90 cm⁻¹ that pressure softens fast, they were −5.9 and −4.4.", "Polar modes are taken at their transverse frequencies.", "The cell's angles change too, so the axes' changes needn't add up to the volume's.", "Wavevectors q are in the reciprocal axes of the conventional cell.", "The remaining notes are on the crystal's structure and ground state.", "r²SCAN can choose the wrong magnetic order, or give one to a crystal that really has none."], "caution": "Some of these results are doubtful; see the notes after them.", "structure": {"cell": {"a": 9.754, "b": 9.026, "c": 5.156, "beta": 103.87}, "sites": [["Cu", "4e", 0, 0.2335, 0.25], ["Mg", "4e", 0, 0.592, 0.25], ["Ge", "8f", 0.199, 0.093, 0.7704], ["O", "8f", 0.115, 0.2469, 0.6068], ["O", "8f", 0.1175, 0.4131, 0.1343], ["O", "8f", 0.1391, 0.0667, 0.0694]], "relaxed_in": "r²SCAN", "starting_structure": "a calculated one from the Alexandria database"}, "values": {"highest_mode_slope_cm-1_per_GPa": 5.4, "highest_mode_gruneisen_parameter": 0.63, "least_gruneisen_parameter_of_modes_from_50_cm-1": null, "modes": [{"frequency_cm-1": 103, "symmetry": "Ag", "allowed_in": "Raman", "gruneisen_parameter": 3.5, "slope_cm-1_per_GPa": 3.8, "kinetic_energy_and_motion": "Ge 66%, O 25%"}, {"frequency_cm-1": 109, "symmetry": "Bg", "allowed_in": "Raman", "gruneisen_parameter": 0.3, "slope_cm-1_per_GPa": 0.4, "kinetic_energy_and_motion": "Ge 44%, Cu 39%"}, {"frequency_cm-1": 129, "symmetry": "Bg", "allowed_in": "Raman", "gruneisen_parameter": 3.2, "slope_cm-1_per_GPa": 4.3, "kinetic_energy_and_motion": "Cu 61%, Ge 21%, O 16%"}, {"frequency_cm-1": 139, "symmetry": "Ag", "allowed_in": "Raman", "gruneisen_parameter": 0.6, "slope_cm-1_per_GPa": 0.9, "kinetic_energy_and_motion": "Cu 53%, Ge 33%"}, {"frequency_cm-1": 142, "symmetry": "Bu", "allowed_in": "infrared", "gruneisen_parameter": 3.2, "slope_cm-1_per_GPa": 4.8, "kinetic_energy_and_motion": "Cu 61%, Ge 24%"}, {"frequency_cm-1": 167, "symmetry": "Bu", "allowed_in": "infrared", "gruneisen_parameter": 1.3, "slope_cm-1_per_GPa": 2.2, "kinetic_energy_and_motion": "O 38%, Cu 29%, Mg 18%"}, {"frequency_cm-1": 172, "symmetry": "Bg", "allowed_in": "Raman", "gruneisen_parameter": 1.05, "slope_cm-1_per_GPa": 1.9, "kinetic_energy_and_motion": "Cu 51%, O 37%"}, {"frequency_cm-1": 176, "symmetry": "Au", "allowed_in": "infrared", "gruneisen_parameter": 1.82, "slope_cm-1_per_GPa": 3.3, "kinetic_energy_and_motion": "Cu 70%, Ge 18%"}, {"frequency_cm-1": 182, "symmetry": "Bg", "allowed_in": "Raman", "gruneisen_parameter": -0.22, "slope_cm-1_per_GPa": -0.4, "kinetic_energy_and_motion": "Ge 60%, O 24%"}, {"frequency_cm-1": 185, "symmetry": "Au", "allowed_in": "infrared", "gruneisen_parameter": 0.62, "slope_cm-1_per_GPa": 1.2, "kinetic_energy_and_motion": "Ge 50%, O 32%"}, {"frequency_cm-1": 194, "symmetry": "Ag", "allowed_in": "Raman", "gruneisen_parameter": 0.77, "slope_cm-1_per_GPa": 1.5, "kinetic_energy_and_motion": "Ge 39%, O 26%, Cu 25%"}, {"frequency_cm-1": 205, "symmetry": "Bu", "allowed_in": "infrared", "gruneisen_parameter": 0.85, "slope_cm-1_per_GPa": 1.8, "kinetic_energy_and_motion": "Ge 58%, O 33%"}, {"frequency_cm-1": 214, "symmetry": "Ag", "allowed_in": "Raman", "gruneisen_parameter": 1.17, "slope_cm-1_per_GPa": 2.6, "kinetic_energy_and_motion": "Ge 60%, O 28%"}, {"frequency_cm-1": 228, "symmetry": "Bu", "allowed_in": "infrared", "gruneisen_parameter": 0.12, "slope_cm-1_per_GPa": 0.3, "kinetic_energy_and_motion": "O 75%, Mg 16%"}, {"frequency_cm-1": 234, "symmetry": "Bg", "allowed_in": "Raman", "gruneisen_parameter": 0.58, "slope_cm-1_per_GPa": 1.4, "kinetic_energy_and_motion": "O 54%, Mg 21%, Ge 20%"}, {"frequency_cm-1": 248, "symmetry": "Au", "allowed_in": "infrared", "gruneisen_parameter": 0.53, "slope_cm-1_per_GPa": 1.4, "kinetic_energy_and_motion": "O 78%, Ge 21%"}, {"frequency_cm-1": 256, "symmetry": "Bu", "allowed_in": "infrared", "gruneisen_parameter": 0.17, "slope_cm-1_per_GPa": 0.4, "kinetic_energy_and_motion": "O 50%, Cu 21%, Ge 18%"}, {"frequency_cm-1": 274, "symmetry": "Bg", "allowed_in": "Raman", "gruneisen_parameter": 0.54, "slope_cm-1_per_GPa": 1.6, "kinetic_energy_and_motion": "O 69%, Ge 23%"}, {"frequency_cm-1": 279, "symmetry": "Ag", "allowed_in": "Raman", "gruneisen_parameter": 1.03, "slope_cm-1_per_GPa": 3.0, "kinetic_energy_and_motion": "O 76%"}, {"frequency_cm-1": 281, "symmetry": "Bu", "allowed_in": "infrared", "gruneisen_parameter": 0.47, "slope_cm-1_per_GPa": 1.4, "kinetic_energy_and_motion": "O 59%, Mg 27%"}, {"frequency_cm-1": 282, "symmetry": "Au", "allowed_in": "infrared", "gruneisen_parameter": 0.45, "slope_cm-1_per_GPa": 1.3, "kinetic_energy_and_motion": "Ge 57%, O 33%"}, {"frequency_cm-1": 283, "symmetry": "Bg", "allowed_in": "Raman", "gruneisen_parameter": 1.71, "slope_cm-1_per_GPa": 5.0, "kinetic_energy_and_motion": "O 47%, Mg 35%"}, {"frequency_cm-1": 304, "symmetry": "Bg", "allowed_in": "Raman", "gruneisen_parameter": 1.35, "slope_cm-1_per_GPa": 4.3, "kinetic_energy_and_motion": "O 59%, Mg 21%, Ge 18%"}, {"frequency_cm-1": 309, "symmetry": "Au", "allowed_in": "infrared", "gruneisen_parameter": 0.72, "slope_cm-1_per_GPa": 2.3, "kinetic_energy_and_motion": "O 89%"}, {"frequency_cm-1": 320, "symmetry": "Au", "allowed_in": "infrared", "gruneisen_parameter": 1.31, "slope_cm-1_per_GPa": 4.3, "kinetic_energy_and_motion": "Mg 46%, Ge 29%, O 22%"}, {"frequency_cm-1": 329, "symmetry": "Bu", "allowed_in": "infrared", "gruneisen_parameter": 1.68, "slope_cm-1_per_GPa": 5.7, "kinetic_energy_and_motion": "O 63%, Mg 23%"}, {"frequency_cm-1": 330, "symmetry": "Ag", "allowed_in": "Raman", "gruneisen_parameter": 2.4, "slope_cm-1_per_GPa": 8.2, "kinetic_energy_and_motion": "Mg 59%, O 33%"}, {"frequency_cm-1": 339, "symmetry": "Ag", "allowed_in": "Raman", "gruneisen_parameter": 1.35, "slope_cm-1_per_GPa": 4.7, "kinetic_energy_and_motion": "O 84%"}, {"frequency_cm-1": 362, "symmetry": "Au", "allowed_in": "infrared", "gruneisen_parameter": 1.31, "slope_cm-1_per_GPa": 4.9, "kinetic_energy_and_motion": "O 73%, Mg 20%"}, {"frequency_cm-1": 373, "symmetry": "Ag", "allowed_in": "Raman", "gruneisen_parameter": 0.89, "slope_cm-1_per_GPa": 3.4, "kinetic_energy_and_motion": "O 88%"}, {"frequency_cm-1": 374, "symmetry": "Bg", "allowed_in": "Raman", "gruneisen_parameter": 0.56, "slope_cm-1_per_GPa": 2.2, "kinetic_energy_and_motion": "O 65%, Mg 28%"}, {"frequency_cm-1": 391, "symmetry": "Bu", "allowed_in": "infrared", "gruneisen_parameter": 0.71, "slope_cm-1_per_GPa": 2.9, "kinetic_energy_and_motion": "O 55%, Mg 30%, Ge 15%"}, {"frequency_cm-1": 392, "symmetry": "Ag", "allowed_in": "Raman", "gruneisen_parameter": 0.31, "slope_cm-1_per_GPa": 1.3, "kinetic_energy_and_motion": "O 88%"}, {"frequency_cm-1": 418, "symmetry": "Bg", "allowed_in": "Raman", "gruneisen_parameter": 0.5, "slope_cm-1_per_GPa": 2.2, "kinetic_energy_and_motion": "O 38%, Mg 25%, Ge 24%"}, {"frequency_cm-1": 429, "symmetry": "Bu", "allowed_in": "infrared", "gruneisen_parameter": 1.03, "slope_cm-1_per_GPa": 4.6, "kinetic_energy_and_motion": "O 50%, Mg 48%"}, {"frequency_cm-1": 442, "symmetry": "Au", "allowed_in": "infrared", "gruneisen_parameter": 0.45, "slope_cm-1_per_GPa": 2.0, "kinetic_energy_and_motion": "O 81%, Ge 16%"}, {"frequency_cm-1": 452, "symmetry": "Bg", "allowed_in": "Raman", "gruneisen_parameter": 0.86, "slope_cm-1_per_GPa": 4.0, "kinetic_energy_and_motion": "O 47%, Mg 44%"}, {"frequency_cm-1": 478, "symmetry": "Ag", "allowed_in": "Raman", "gruneisen_parameter": 0.51, "slope_cm-1_per_GPa": 2.5, "kinetic_energy_and_motion": "O 91%"}, {"frequency_cm-1": 485, "symmetry": "Au", "allowed_in": "infrared", "gruneisen_parameter": 0.47, "slope_cm-1_per_GPa": 2.4, "kinetic_energy_and_motion": "O 98%"}, {"frequency_cm-1": 490, "symmetry": "Bu", "allowed_in": "infrared", "gruneisen_parameter": 0.15, "slope_cm-1_per_GPa": 0.8, "kinetic_energy_and_motion": "O 71%, Cu 19%"}, {"frequency_cm-1": 501, "symmetry": "Bg", "allowed_in": "Raman", "gruneisen_parameter": 0.44, "slope_cm-1_per_GPa": 2.3, "kinetic_energy_and_motion": "O 86%"}, {"frequency_cm-1": 532, "symmetry": "Bu", "allowed_in": "infrared", "gruneisen_parameter": 0.75, "slope_cm-1_per_GPa": 4.1, "kinetic_energy_and_motion": "O 74%, Ge 20%"}, {"frequency_cm-1": 554, "symmetry": "Ag", "allowed_in": "Raman", "gruneisen_parameter": 0.88, "slope_cm-1_per_GPa": 5.0, "kinetic_energy_and_motion": "O 82%, Ge 16%"}, {"frequency_cm-1": 573, "symmetry": "Bg", "allowed_in": "Raman", "gruneisen_parameter": 0.52, "slope_cm-1_per_GPa": 3.1, "kinetic_energy_and_motion": "O 74%, Ge 24%; stretches Ge–O"}, {"frequency_cm-1": 579, "symmetry": "Au", "allowed_in": "infrared", "gruneisen_parameter": 1.13, "slope_cm-1_per_GPa": 6.8, "kinetic_energy_and_motion": "O 82%, Ge 17%; stretches Ge–O"}, {"frequency_cm-1": 722, "symmetry": "Bg", "allowed_in": "Raman", "gruneisen_parameter": 0.59, "slope_cm-1_per_GPa": 4.4, "kinetic_energy_and_motion": "O 87%; stretches Ge–O"}, {"frequency_cm-1": 725, "symmetry": "Bu", "allowed_in": "infrared", "gruneisen_parameter": null, "slope_cm-1_per_GPa": null, "kinetic_energy_and_motion": "O 90%; stretches Ge–O"}, {"frequency_cm-1": 726, "symmetry": "Ag", "allowed_in": "Raman", "gruneisen_parameter": null, "slope_cm-1_per_GPa": null, "kinetic_energy_and_motion": "O 91%; stretches Ge–O"}, {"frequency_cm-1": 733, "symmetry": "Au", "allowed_in": "infrared", "gruneisen_parameter": 0.62, "slope_cm-1_per_GPa": 4.7, "kinetic_energy_and_motion": "O 89%; stretches Ge–O"}, {"frequency_cm-1": 745, "symmetry": "Bu", "allowed_in": "infrared", "gruneisen_parameter": 0.86, "slope_cm-1_per_GPa": 6.7, "kinetic_energy_and_motion": "O 82%, Ge 17%; stretches Ge–O"}, {"frequency_cm-1": 790, "symmetry": "Ag", "allowed_in": "Raman", "gruneisen_parameter": 0.79, "slope_cm-1_per_GPa": 6.5, "kinetic_energy_and_motion": "O 82%, Ge 18%; stretches Ge–O"}, {"frequency_cm-1": 793, "symmetry": "Bg", "allowed_in": "Raman", "gruneisen_parameter": 0.63, "slope_cm-1_per_GPa": 5.2, "kinetic_energy_and_motion": "O 85%; stretches Ge–O"}, {"frequency_cm-1": 804, "symmetry": "Au", "allowed_in": "infrared", "gruneisen_parameter": null, "slope_cm-1_per_GPa": null, "kinetic_energy_and_motion": "O 98%; stretches Ge–O"}, {"frequency_cm-1": 809, "symmetry": "Bu", "allowed_in": "infrared", "gruneisen_parameter": 0.61, "slope_cm-1_per_GPa": 5.1, "kinetic_energy_and_motion": "O 91%; stretches Ge–O"}, {"frequency_cm-1": 814, "symmetry": "Bg", "allowed_in": "Raman", "gruneisen_parameter": 0.1, "slope_cm-1_per_GPa": 0.8, "kinetic_energy_and_motion": "O 96%; stretches Ge–O"}, {"frequency_cm-1": 829, "symmetry": "Ag", "allowed_in": "Raman", "gruneisen_parameter": 0.64, "slope_cm-1_per_GPa": 5.5, "kinetic_energy_and_motion": "O 93%; stretches Ge–O"}, {"frequency_cm-1": 832, "symmetry": "Au", "allowed_in": "infrared", "gruneisen_parameter": 0.63, "slope_cm-1_per_GPa": 5.4, "kinetic_energy_and_motion": "O 84%, Ge 16%; stretches Ge–O"}], "bulk_modulus_GPa": 96, "percent_change_of_axes_for_1_percent_of_volume": {"a": 0.41, "b": 0.36, "c": 0.39}}, "ground_state": {"method": "r²SCAN", "program": "dft", "energy_above_hull_meV_per_atom": 34, "magnetic_order": "antiferromagnetic"}, "notes_on_the_results": {"notes": ["The lines at 725, 726 and 804 cm⁻¹ move too unevenly on the two sides to have a single slope. Squeezing and stretching give Grüneisen parameters of −0.02 and −0.32 at 725 cm⁻¹; −0.08 and −0.40 at 726 cm⁻¹; 0.09 and −0.15 at 804 cm⁻¹. Any other figure for such a line is the mean of the two sides', and counts as no value.", "Its harmonic spectrum, by frozen waves, has a mode of 55i cm⁻¹ at the zone-boundary point q = (1, 0, 0), so the crystal may distort at 0 K, and all of this is for the undistorted structure.", "The remaining notes are on the crystal's structure and ground state.", "Without a U, the gap in r²SCAN of a compound with moments on an open d shell can be several times too narrow."]}, "run_times": {"this_property": ["r²SCAN relaxation in a fixed cell, 9 runs (20 atoms, 180 k-points, spin-polarised): from 44 s (2 steps) to 82 s (5 steps) on 16 vCPUs (AMD EPYC), summing to 10 min.", "r²SCAN finite-difference Γ-point phonons with their ground state, 3 runs (20 atoms, 96 k-points, spin-polarised): 16 to 25 min each on 16 vCPUs (Intel Xeon), summing to 64 min.", "Together these used 20 vCPU-hours."]}}